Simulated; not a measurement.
{"material": "amorphous Hf₇₅Ti₁₆Sr₉ oxide", "nominal_atomic_percent": {"Hf": 25.77, "O": 65.64, "Sr": 3.09, "Ti": 5.5}, "how_its_cells_were_made": "The learned potential PET-MAD-S 1.6 cooled 6 melts of about 101 atoms (starting temperature 4100 to 4400 K) at 91 to 96 K/ps, with its pressure corrected to DFT's, to 45% of their starting temperature, and then to 300 K in a few ps. VASP, in r²SCAN+rVV10 without spin, then relaxed each glass's atoms and volume at 0 K. Springs kept the hot anions from pairing. So fast a quench leaves more disorder than a real glass has, and the composition may really crystallise or unmix.", "cell": "Number 4 of 6. One cell's values scatter about the glass's.", "atoms_in_the_cell": {"Hf": 26, "O": 65, "Sr": 3, "Ti": 5}, "structure": {"method": "A learned potential's quench, last relaxed in r²SCAN+rVV10 by our DFT code.", "cubic_cell_side_angstrom": 10.692, "positions_angstrom": {"Hf": [[3.06, 7.92, 6.63], [10.63, 9.27, 2.19], [6.36, 10.51, 4.24], [4.27, 0.36, 7.18], [2.57, 3.86, 6.47], [0.37, 9.23, 7.15], [2.36, 7.15, 1.33], [10.27, 7.53, 10.33], [7.6, 5.72, 9.89], [6.92, 2.54, 9.68], [2.96, 9.73, 4.01], [5.34, 3.42, 3.98], [9.58, 0.42, 4.56], [5.03, 8.6, 9.3], [1.12, 4.14, 3.64], [8.35, 7.75, 4.76], [10.58, 2.16, 7.18], [5.95, 7.9, 2.27], [8.36, 5.29, 2.18], [2.47, 5.73, 8.94], [9.75, 0.2, 10.04], [2.19, 10.24, 9.73], [7.53, 0.45, 7.36], [10.45, 5.82, 6.69], [8.38, 3.63, 5.21], [7.97, 2.0, 2.09]], "O": [[6.75, 9.55, 8.44], [3.01, 0.73, 2.7], [6.42, 5.9, 0.93], [0.95, 5.32, 5.28], [3.8, 4.31, 8.12], [4.23, 10.5, 9.3], [8.82, 5.68, 5.06], [7.92, 7.1, 2.76], [9.7, 7.81, 6.46], [1.0, 2.78, 5.62], [3.0, 8.63, 10.64], [4.66, 9.05, 7.12], [2.3, 9.79, 7.75], [5.93, 1.52, 8.29], [0.27, 7.42, 1.55], [2.72, 1.37, 0.01], [2.97, 2.03, 7.67], [9.12, 9.81, 8.1], [3.87, 7.11, 8.44], [0.47, 0.35, 3.21], [5.4, 5.54, 4.27], [9.19, 5.92, 0.41], [5.97, 1.64, 3.22], [5.81, 8.77, 0.51], [4.23, 6.95, 2.33], [9.49, 4.0, 6.94], [4.88, 9.66, 3.01], [7.13, 4.31, 8.68], [6.6, 8.51, 4.14], [1.11, 4.51, 7.8], [0.08, 0.32, 6.25], [6.48, 3.52, 5.68], [7.18, 7.45, 6.47], [9.59, 1.54, 0.88], [7.94, 3.76, 0.59], [1.17, 6.3, 10.36], [6.93, 1.26, 0.53], [9.75, 8.99, 3.95], [5.01, 3.29, 10.35], [7.35, 3.85, 3.19], [9.29, 2.34, 3.83], [4.5, 3.96, 2.23], [0.42, 9.1, 9.29], [6.56, 7.14, 8.98], [8.06, 10.01, 5.6], [1.39, 2.95, 2.04], [8.77, 1.75, 6.19], [5.96, 0.63, 6.02], [0.82, 10.51, 0.65], [3.37, 3.75, 4.59], [2.21, 5.67, 2.92], [1.95, 8.81, 2.51], [9.31, 9.16, 0.51], [1.61, 8.87, 5.49], [9.08, 6.78, 8.75], [1.29, 7.09, 7.61], [3.61, 5.89, 0.07], [3.79, 7.9, 4.69], [0.48, 1.17, 8.92], [3.5, 0.35, 5.36], [8.56, 1.58, 8.88], [2.2, 3.84, 10.03], [8.05, 0.18, 3.09], [10.17, 4.69, 2.68], [3.35, 5.88, 6.09]], "Sr": [[5.71, 5.55, 6.98], [4.82, 0.42, 1.08], [10.66, 3.77, 0.23]], "Ti": [[4.86, 4.82, 0.78], [3.38, 2.75, 9.42], [7.94, 8.16, 7.88], [1.6, 1.19, 1.81], [3.72, 6.11, 4.14]]}}, "density": {"method": "The volume that VASP's r²SCAN+rVV10 gave after the learned potential's quench.", "known_error": "It was 4% from the measured density (root mean square) in 45 oxide glasses and dense films.", "g_per_cm3": 8.4}, "thermal_conductivity": {"method": "Calculated by the harmonic theory of Allen and Feldman, in r²SCAN+rVV10 without spin, by our plane-wave PAW DFT code. That relaxed the cell's atoms again at its volume, to 0.003 eV/Å, and found its force constants by perturbation theory, at 500 eV and Γ. They were interpolated to 4×4×4 wavevectors, with the long-ranged forces of the Born charges. A mode's diffusivity sums its couplings to the others by the heat flux, and we gave that sum's delta function a Gaussian's standard deviation of 1.1 meV, which is four spacings of the lower half of the modes. The modes have Bose–Einstein statistics, and the structure is frozen at every temperature. Anharmonicity, the long free paths of sound waves, any electrons' heat and a film's interfaces are left out.", "known_error": "It usually reads low, and it failed its check on films. For about 55 bulk oxide glasses at room temperature, it gave a median 0.8 of the measured value, and 0.65 to 1.1 for eight in ten. About a quarter of those were measured as diffusivities, which we multiplied by our own heat capacities. For 19 oxide and nitride films the median was 0.8 too, but that range was 0.5 to 1.6, and it predicted the changes between one laboratory's films no better than assuming none. In–Zn and In–Ga–Zn oxides read 0.45 to 0.75, and no oxide of Hf or Zr could be checked. Other temperatures are nearly unchecked, and the cold values can be much lower still, as Si₃N₄'s was at 100 K.", "at_300_k_w_per_m_k": 0.821, "along_x_y_and_z_at_300_k_w_per_m_k": [0.753, 0.805, 0.905], "by_temperature_w_per_m_k": {"100 K": 0.391, "150 K": 0.548, "200 K": 0.669, "250 K": 0.758, "300 K": 0.821, "400 K": 0.9, "500 K": 0.945, "600 K": 0.971}}, "dielectric_response": {"method": "Perturbation theory in r²SCAN+rVV10 by our DFT code, on a shifted 2×2×2 mesh, with the ions' part from the harmonic modes at Γ. One soft mode can dominate that part in a cell.", "known_error": "These weren't themselves checked against measurements. In 356 oxide cells both constants were a median 2% above those of a method in VASP, whose static constant erred by about 25% against measured oxides. That one was 1.6 to 1.8 times too high for five of nine films with much La or Zr, and only 0.4 to 0.6 of the four highest measured constants, those of Nb₂O₅, SrTa₂O₆, LaLuO₃ and a bismuth borate.", "electronic_dielectric_constant": 4.39, "static_dielectric_constant": 19.8, "mean_born_charges_e": {"Hf": 4.96, "O": -2.44, "Sr": 2.63, "Ti": 4.4}}, "run_times": ["r²SCAN+rVV10 relaxation, perturbation theory with a field and Allen–Feldman sums in our DFT code (99 atoms): 794 s on 16 vCPUs (AMD EPYC)."]}